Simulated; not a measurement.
{"formula": "Ba2CuF6", "space_group": "Cmce", "property": "relaxed structure and formation energy", "method": {"name": "r²SCAN", "program": "dft", "known_error": "On oxides and halides in our tests, it missed measured formation enthalpies by 0.07 eV per atom and volumes by 1% on average. Its competing phases and elements may have used any of our builds. Put on one zero, their energies agreed within 0.13 meV per atom in nine of ten, but about one magnetic run in fifty ended in another state."}, "notes": ["The hull is built from a list of measured and predicted phases of these elements, in the same method. Most of those were relaxed by a learned potential and then loosely by DFT, which in a few left the potential's cell as it was.", "In our tests the cohesive energies of 22 transition metals missed by 0.4 eV per atom on average, and a compound carries its elements' errors in proportion.", "A label such as F1 counts that element's sites, in the structure's order.", "The formation energy is relative to bcc Ba, fcc Cu and F₂ molecules.", "r²SCAN can choose the wrong magnetic order, or give one to a crystal that really has none."], "caution": "Some of these results are doubtful; see the notes after them.", "structure": {"cell": {"a": 15.785, "b": 5.831, "c": 5.925}, "sites": [["Ba", "8d", 0.35, 0, 0], ["Cu", "4a", 0, 0, 0], ["F", "8d", 0.1188, 0, 0], ["F", "8e", 0.25, 0.248, 0.25], ["F", "8f", 0, 0.2156, 0.6687]], "relaxed_in": "r²SCAN", "before_relaxation": {"source": "a calculated one from the Alexandria database", "space_group": "Cmce", "cell": {"a": 16.006, "b": 5.931, "c": 6.063}, "sites": [["Ba", "8d", 0.349, 0, 0], ["Cu", "4a", 0, 0, 0], ["F", "8d", 0.1187, 0, 0], ["F", "8e", 0.25, 0.2478, 0.25], ["F", "8f", 0, 0.211, 0.6574]]}}, "values": {"formation_energy_eV_per_atom": -3.434, "energy_above_hull_meV_per_atom": 0, "cohesive_energy_eV_per_atom": 4.91, "band_gap_eV": 1.65, "gap_is_direct": false, "least_direct_gap_eV": 1.67, "density_g_per_cm3": 5.51, "volume_Å3_per_atom": 15.15, "magnetic_order": "ferromagnetic", "kind_of_order_is_decided_in_this_method": false, "net_moment_μB_per_formula_unit": 1.0, "dimensions_of_bonding": 3, "is_polar": false, "nearest_neighbours_Å": {"Cu–F": 1.88, "Ba–F": 2.6}, "neighbours": {"Ba": "10 F at 2.60 to 3.00 Å [2 more F at 3.49 Å]", "Cu": "6 F (2 at 1.88, 2 at 1.94 and 2 at 2.33 Å) [CuF₆ octahedron, uneven bonds]", "F1": "1 Cu at 1.88 Å and 4 Ba (2 at 2.96 and 2 at 3.00 Å)", "F2": "4 Ba (2 at 2.60 and 2 at 2.62 Å)", "F3": "2 Cu at 1.94 and 2.33 Å (154° apart) and 2 Ba at 2.86 Å"}, "shortest_distances_of_other_pairs_Å": {"Ba–Cu": 3.76}, "lowest_mixture_of_other_formulas": [{"formula": "BaCuF4", "space_group": "Cmc2_1", "share_of_atoms": 0.667, "formation_energy_eV_per_atom": -3.038, "structure_is_from": "the Materials Project"}, {"formula": "BaF2", "space_group": "Fm-3m", "share_of_atoms": 0.333, "formation_energy_eV_per_atom": -4.183, "structure_is_from": "the Materials Project"}], "energy_above_that_mixture_meV_per_atom": -15}, "measured": ["Measured at an unlisted temperature: a = 15.792 Å, b = 5.915 Å and c = 5.814 Å (Zeitschrift für Naturforschung B 32, 476, 1977; COD 7221242). The relaxed volume is 0.4% larger. In the measured cell, the relaxed fractional coordinates put the farthest atom 0.40 Å from its measured place.", "Measured: volume 15.09 Å³/atom (diffraction)."], "notes_on_the_results": {"notes": ["DFT reaches this structure both by itself and after a learned potential has taken the relaxation's first steps. No distortion of lower symmetry was looked for, except any that an order of spins or orbitals brings, so the crystal may be unstable against one.", "Through its 10 F, Ba shares faces with 4 Ba, edges with 5 Ba and 4 Cu, and corners with 4 Ba. Through its 6 F, Cu shares edges with 8 Ba, and corners with 4 Cu (Cu–F–Cu 154°).", "Another structure of this formula, one from the Materials Project in space group I4/mmm, lies 13 meV per atom above the crystal.", "The magnetic order is undecided, since the lowest states are too close to rank with confidence.", "The band gap is indirect, from Γ to a point near k = (1, 0, 0.3). Both edges of the gap belong to the minority spin. The least direct gap within one spin lies at a point near k = (1, 0, 0.2). Here k is in the reciprocal axes of the conventional cell.", "Without a U, the gap in r²SCAN of a compound with moments on an open d shell can be several times too narrow."]}, "run_times": {"relaxation_and_ground_state": ["The learned potential PET-MAD, first guess at the structure, which DFT may not use (18 atoms): 20 s on 4 vCPUs (AMD EPYC).", "r²SCAN single point, 10 runs: from 6 s (18 atoms, 36 k-points, light settings) to 24 s (36 atoms, 18 k-points, spin-polarised, light settings) on 4 vCPUs (AMD EPYC), summing to 2.7 min.", "r²SCAN single point, 7 runs (spin-polarised): from 10 s (36 atoms, 18 k-points, light settings) to 33 s (72 atoms, 16 k-points, light settings) on 16 vCPUs, summing to 2.0 min.", "r²SCAN relaxation, 2 runs (18 atoms, spin-polarised): 11 s (24 k-points, 5 steps) and 22 s (72 k-points, 9 steps) on 16 vCPUs (AMD EPYC).", "r²SCAN single point with band energies, 2 runs (18 atoms, 160 k-points, spin-polarised): 13 s (bands at 26 k-points) and 19 s (bands at 64 k-points) on 16 vCPUs (AMD EPYC).", "Together these used 62 vCPU-minutes."]}}